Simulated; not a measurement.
{"formula": "SrAl2", "space_group": "Imma", "property": "electric field gradients and quadrupole couplings", "method": {"name": "r²SCAN", "program": "our DFT code", "known_error": "In our tests on 74 crystals, 83 quadrupole couplings of various elements lay typically 10% from the measured ones, and within 25% four times in five, though small ones can be far off."}, "notes": ["The gradients are for atoms at rest. Vzz is the tensor's principal value of largest size. A coupling is the size of eQVzz/h, for the isotope's tabulated quadrupole moment Q (Stone, IAEA, INDC(NDS)-0833, 2021)."], "caution": "Some of these results are doubtful; see the notes after them.", "values": {"sites": {"Sr": {"Vzz_1e21_V_per_m2": 3.59, "asymmetry": 0.31, "isotope": "87Sr", "quadrupole_coupling_size_MHz": 26.5, "highest_NQR_line_MHz": 4.37}, "Al": {"Vzz_1e21_V_per_m2": -0.52, "asymmetry": 0.97, "Vzz_axis": "at 32° to its shortest bond (to Al)", "isotope": "27Al", "quadrupole_coupling_size_MHz": 1.85, "highest_NQR_line_MHz": 0.493}}}, "structure": {"cell": {"a": 4.798, "b": 7.929, "c": 7.915}, "sites": [["Sr", "4e", 0, 0.25, 0.0507], ["Al", "8h", 0, 0.0694, 0.6603]], "relaxed_in": "r²SCAN", "starting_structure": "a calculated one from the Materials Project"}, "ground_state": {"method": "r²SCAN", "program": "our DFT code", "energy_above_hull_meV_per_atom": 0, "magnetic_order": "none"}, "notes_on_the_results": {"notes": ["By Löwdin's projections, Al's p orbital along the axis of Vzz holds 0.77 electrons, and the two across it 0.73 each on average. These counts move charge from anions to cations, so they compare only between sites with like neighbours, and to about 0.03 electron. So small an imbalance says little about the gradient.", "At Sr, a coarser mesh of k-points may change the gradient by up to a quarter, or by 0.04 × 10²¹ V/m² where it is small.", "Where the asymmetry is near 1, Vzz's sign and axis say little.", "The remaining notes are on the crystal's structure and ground state.", "Only estimates put some other structures of this formula higher, so one may still be lower. They rest partly on a stored DFT result in VASP's r²SCAN, shifted by a fit to the scale of our DFT code's r²SCAN, and partly on a structure that a learned potential relaxed, and DFT didn't."]}, "run_times": {"this_property": ["Our DFT code, r²SCAN single point with electric field gradients, 2 runs (6 atoms): 3 s (1,296 k-points) and 8 s (2,916 k-points) on 16 vCPUs.", "Our DFT code, r²SCAN single point (6 atoms, 720 k-points): 15 s on 4 vCPUs (Intel Xeon).", "Together these used 3.9 vCPU-minutes."]}}